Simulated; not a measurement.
{"formula": "C6H8O5", "space_group": "P2/c", "property": "orbital make-up of the electronic states", "method": {"name": "r²SCAN+rVV10, with Löwdin's projections of the states", "program": "our DFT code", "known_error": "In our tests on 61 crystals, our DFT code and VASP agreed within 0.05 eV on a centre and 1 point on a share nine times in ten, but another choice of orbitals often changes a share by 10 to 60% of itself, and typically moves a centre by 0.1 eV, or by 0.3 for an early metal's d and 0.7 for a metal's p."}, "notes": ["Our DFT code projects the states on free atoms' orbitals, made orthogonal by Löwdin's method, and our own script averages over energy, so counts and shares are approximate.", "A shell's centre is the mean energy of the middle 80% of its filled states, over all its element's atoms, and its marks are the means around their 10% and 90% points. Its count includes its share of the bonds, so a formally empty shell has one too.", "Energies are from the valence-band top, and states are counted down to −12 eV. A shell may have gaps between its marks, so its centre is a mean and needn't be a level. Weight in a distant band can pull a mark far out, and the centre too.", "The shares of the highest filled and the lowest empty state are means over any states that are degenerate with them. Those within 0.3 eV can differ, since a flatter band nearby can outweigh that state.", "The rest of the states lies in shells that aren't named, such as most elements' outer s, or in no orbital, as between the atoms.", "The remaining notes are on the crystal's structure and ground state.", "In a crystal of molecules, the gap in r²SCAN+rVV10 was typically 35 to 45% narrower than by G₀W₀ in our tests."], "caution": "Some of these results are doubtful; see the notes after them.", "structure": {"cell": {"a": 13.313, "b": 3.52, "c": 16.585, "beta": 128.51}, "sites": [["C", "4g", 0.0614, 0.1204, 0.1008], ["C", "4g", 0.0698, 0.0429, 0.4636], ["C", "4g", 0.13, 0.0752, 0.064], ["C", "4g", 0.3708, 0.4107, 0.9312], ["C", "4g", 0.4333, 0.4455, 0.3951], ["C", "4g", 0.4366, 0.355, 0.0358], ["H", "4g", 0.0555, 0.2011, 0.8096], ["H", "4g", 0.0723, 0.3728, 0.2131], ["H", "4g", 0.2245, 0.0035, 0.4774], ["H", "4g", 0.2315, 0.1403, 0.1138], ["H", "4g", 0.2704, 0.3319, 0.8768], ["H", "4g", 0.2779, 0.3625, 0.2568], ["H", "4g", 0.4293, 0.0936, 0.1373], ["H", "4g", 0.4422, 0.3198, 0.7513], ["O", "2e", 0, 0.6306, 0.25], ["O", "2f", 0.5, 0.8476, 0.25], ["O", "4g", 0.1268, 0.7684, 0.7014], ["O", "4g", 0.1348, 0.0866, 0.4246], ["O", "4g", 0.3714, 0.214, 0.0684], ["O", "4g", 0.3708, 0.3887, 0.2922]], "relaxed_in": "r²SCAN+rVV10", "starting_structure": "a measured one from the Crystallography Open Database"}, "values": {"filled_shells": {"C 2p": {"electrons_per_atom": 2.5, "centre_eV": -5.69, "lower_mark_eV": -10.1, "upper_mark_eV": -0.8}, "H 1s": {"electrons_per_atom": 0.4, "centre_eV": -8.06, "lower_mark_eV": -10.7, "upper_mark_eV": -4.9}, "O 2p": {"electrons_per_atom": 4.7, "centre_eV": -5.91, "lower_mark_eV": -10.0, "upper_mark_eV": -2.8}}, "shares_within_0.3_eV_of_the_valence_band_top_percent": {"C 2p": 62, "O 2p": 35, "H 1s": 1, "the rest": 2}, "shares_within_0.3_eV_of_the_conduction_band_bottom_percent": {"C 2p": 82, "O 2p": 4, "H 1s": 1, "the rest": 12}, "shares_of_the_highest_filled_state_percent": {"C 2p": 66, "O 2p": 32, "the rest": 1}, "shares_of_the_lowest_empty_state_percent": {"C 2p": 82, "O 2p": 3, "H 1s": 1, "the rest": 14}}, "ground_state": {"method": "r²SCAN+rVV10", "program": "our DFT code", "energy_above_hull_meV_per_atom": 173, "magnetic_order": "none"}, "notes_on_the_results": {"notes": ["What a shell has below the lowest energy that is counted, as in the 2s bands of N, O and F, is left out, so its count can be short. That limit may run through a band here, so the marks and centres of C 2p, H 1s and O 2p may depend on it.", "The remaining notes are on the crystal's structure and ground state.", "Its volume ends 6% smaller than in the measured structure from which it began. The calculation leaves out thermal and zero-point expansion."]}, "run_times": {"this_property": ["Our DFT code, r²SCAN+rVV10 single point with density of states (76 atoms, 63 k-points, 400-point k-mesh for the density of states): 1.8 min on 16 vCPUs (AMD EPYC)."]}}